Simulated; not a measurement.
{"formula": "CuGaS2", "space_group": "I-42d", "property": "the elastic constants, and the bulk, shear and Young's moduli", "method": {"name": "small strains, starting from the crystal as relaxed in revPBE+D3", "program": "our DFT code", "run_in": "revPBE+D3", "as_run": ["Our DFT code strained the relaxed crystal, in revPBE+D3."], "in_general": "The cell is strained slightly along each independent direction, its atoms are relaxed, and the elastic constants are read from the stresses, in the ground state's own method and magnetic order. The moduli are Hill's means for a dense polycrystal at 0 K. They say how a perfect crystal gives at first, and nothing of when it yields or breaks. Our DFT code, VASP or ABINIT gives the forces and stresses, and our own scripts fit the constants to them. Outside our DFT code they also relax the atoms, and they correct VASP's stress for its cutoff."}, "notes": ["Our DFT code strained the relaxed crystal, in revPBE+D3."], "values": {"bulk_modulus_in_GPa": 87, "shear_modulus_in_GPa": 35, "Young's_modulus_in_GPa": 93}, "structure": {"cell": {"a": 5.279, "c": 10.443}, "sites": [["Cu", "4a", 0, 0, 0], ["Ga", "4b", 0, 0, 0.5], ["S", "8d", 0.2471, 0.25, 0.125]], "relaxed_in": "revPBE+D3", "starting_structure": "a measured one from the Crystallography Open Database"}, "notes_on_the_results": {"notes": ["Elastic constants in GPa (atoms relaxed under strains of about 1%, x along a and y in the plane of a and b): C₁₁ = 115, C₁₂ = 72.5, C₁₃ = 73.5, C₃₃ = 116, C₄₄ = 49.4, C₆₆ = 50.2.", "A polycrystal, by Hill's mean: bulk modulus 87.1 GPa, shear modulus 35.1 GPa, Young's modulus 92.9 GPa, Poisson's ratio 0.32."]}, "run_times": {"this_calculation": ["Our DFT code, revPBE+D3 relaxation in a fixed cell for the elastic constants, 3 runs (8 atoms, 392 k-points): from 15 s (6 steps) to 22 s (5 steps) on 16 vCPUs (AMD EPYC), summing to 56 s.", "Our DFT code, revPBE+D3 relaxation in a fixed cell for the elastic constants (8 atoms, 392 k-points, 6 steps): 46 s on 4 vCPUs (AMD EPYC).", "Together these used 18 vCPU-minutes."]}}